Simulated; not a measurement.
{"formula": "Li2BaSrAsP", "space_group": "P3m1", "property": "Bader charges", "method": {"name": "r²SCAN, with Bader's analysis of the density", "program": "our DFT code", "known_error": "In our tests on over 100 crystals, our DFT code's and VASP's mean charges of an element differed by 0.01 e in the median, and by about 0.3 e at most, in perchlorates, where our DFT code's match a calculation with all the electrons."}, "notes": ["A Bader charge is not an oxidation state: in a salt it's usually smaller, and in an alloy it also counts how the atoms share the space.", "Our own script averages the atoms' charges, and gives any maximum of the density on a bond between two like atoms of a non-metal or metalloid to those atoms.", "The remaining notes are on the crystal's structure and ground state.", "The gap in r²SCAN is typically 20 to 30% too narrow, by our tests."], "structure": {"cell": {"a": 4.507, "c": 8.418}, "sites": [["Li", "1a", 0, 0, 0], ["Li", "1b", "1/3", "2/3", 0.4518], ["Ba", "1c", "2/3", "1/3", 0.7298], ["Sr", "1c", "2/3", "1/3", 0.2225], ["As", "1a", 0, 0, 0.4618], ["P", "1b", "1/3", "2/3", 0.9909]], "relaxed_in": "r²SCAN", "starting_structure": "a calculated one from the Open Quantum Materials Database"}, "values": {"mean_charges_e": {"Li": 0.85, "Ba": 1.29, "Sr": 1.4, "As": -2.19, "P": -2.21}, "mean_basin_volumes_Å3": {"Li": 4.0, "Ba": 29.2, "Sr": 20.3, "As": 46.3, "P": 44.3}}, "ground_state": {"method": "r²SCAN", "program": "our DFT code", "energy_above_hull_meV_per_atom": 9, "magnetic_order": "none"}, "run_times": {"this_property": ["Our DFT code, r²SCAN single point with Bader charges (6 atoms, 320 k-points): 15 s on 4 vCPUs (Intel Xeon)."]}}